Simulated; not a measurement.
{"subject": "Diffusion of Al as an interstitial along the (10-11) twin boundary of TaN (WC type)", "series": ["Interstitials diffusing along the (10-11) twin boundary of TaN (WC type), in which the moving element changes", "Diffusion of Al as an interstitial along grain boundaries of TaN (WC type), in which the boundary changes"], "method": "Plane-wave PAW r²SCAN, at a cutoff of 510 eV, with no spin–orbit coupling, zero-point energy, tunnelling or entropy. The periodic cell has 256 sites and one defect, 9.7 Å from its images. Its size is fixed, as are the atoms at its second boundary, 15.5 Å away. The perfect crystal's cell has 128 sites, and meshes that are about as dense. The perfect crystal's lowest form was also relaxed in r²SCAN in a cell of 432 sites. That changes its lowest energy by -0.43 eV in r²SCAN, and the segregation energies count from there. PBEsol and RPBE take r²SCAN's change. The perfect crystal's barriers are still the smaller cell's. A learned potential proposed the defect's forms and the hops between them, some of several atoms at once, within about 4.5 Å of the boundary. An optimiser of ours then relaxed on r²SCAN's forces the forms that might be lowest, and the forms and saddles of the lowest routes, aiming at 0.03 eV/Å, on 4 k-points and with a Gaussian smearing of 0.25 eV. Those runs had no spin. Hops in which atoms pass from site to site in a ring round the cell were left out. Each relaxed hop was traced from end to end, in steps that move no atom by more than about 1 Å, so a short one may have no points but its ends and its top. No frequencies were calculated. Each energy is a single point on 21 k-points, with a search for lower electronic states, extrapolated from a smearing of 0.15 eV. There the program solves a few k-points and interpolates to the rest, and the search's trials take a coarser mesh. The other methods are such single points on r²SCAN's deciding structures, on 21 k-points, scaled to their own volume of TaN: PBEsol (480 eV, lengths × 0.9954) and RPBE (480 eV, lengths × 1.0098). Lengths, charges and moments are r²SCAN's. A route is a chain of hops that carries Al on without end, at least partly along the named direction, and its migration barrier is its highest point over that defect's lowest form. Each migration barrier counts from the lowest state in its own cell, so where the boundary binds the mover it can have a higher one than the crystal and still carry more.", "known_errors": "In random cases without a gap, a second search, twice as hard and on another potential, changed the easiest direction's value by 0.03 eV on average (2% of the mean value), and by over 0.1 eV in 4 of 32, and the other direction's by 0.02 eV on average (1% of the mean value), and by over 0.1 eV in 3 of 32. In tests, mostly of metals' grain boundaries, a new search in a cell of about twice the area changed the easiest direction's value by 0.15 eV on average (8% of the mean value), and by over 0.1 eV in 7 of 12, and the other direction's by 0.13 eV on average (6% of the mean value), and by over 0.1 eV in 3 of 11. One ordered boundary or interface at 0 K isn't a real one, which is more disordered and has many routes. ", "lab_check": "Too few measurements could be compared to pass or fail our migration barriers in conducting compounds. The mean error of r²SCAN was 1.56 eV for 3 loosely measured activation energies of guests in films of TiN (205% of their size, with all of ours too high). Such measurements disagree widely, and a film may have open gaps between its grains.", "clean_boundary": {"method": "r²SCAN", "crystal": "WC type", "disorientation_deg": 82.79, "energy_J_m2": 1.628, "excess_volume_A": 0.28, "work_of_separation_J_m2": 4.86, "roomiest_hole_radius_A": 2.07, "roomiest_hole_radius_in_the_bulk_A": 1.84, "repeat_in_coincidence_cells": 1, "found_by": "A search of 859 trials on interatomic potentials, ranked by the learned PET-MAD, varied the grains' slide, the boundary's number of atoms and its repeat, at the crystal's composition. r²SCAN relaxed the lowest candidates, and this is the lowest of those that ended soundly, or the simplest that ties with it."}, "in_the_perfect_crystal": [{"defect": "Al as an interstitial", "searched": {"PET-MAD": {"starts": 39, "forms": 6, "paths": 60}, "r²SCAN": {"forms": 3, "paths": 3, "further_tops_looked_at": 2}}, "forms": [{"form": "A", "Al": {"neighbours_A": {"N": [1.8, 1.8, 1.8]}, "next_atom_beyond_those_A": 2.38, "Voronoi_volume_A3": 8.1, "Bader_charge_e": 1.55}, "over_the_lowest_form_eV": {"r²SCAN": 0.0}}, {"form": "B", "Al": {"neighbours_A": {"N": [1.92, 1.92, 1.92], "Ta": [2.23, 2.27]}, "next_atom_beyond_those_A": 2.95, "Voronoi_volume_A3": 10.4, "Bader_charge_e": 2.26}, "atoms_between_sites": ["Al", "Ta", "Ta"], "host_atoms_well_off_their_sites": 2, "over_the_lowest_form_eV": {"r²SCAN": 0.95}}], "main_hops": [{"hop": 1, "between_forms": ["B", "B"], "atoms_that_move_A": [["Ta", 0.53]], "Ta_at_the_top": {"neighbours_A": {"N": [2.05, 2.15, 2.15, 2.37], "Ta": [2.31, 2.41]}, "next_atom_beyond_those_A": 2.85, "Voronoi_volume_A3": 11.4, "Bader_charge_e": 1.14, "moment_muB": 0.17}, "top_over_its_two_ends_eV": {"r²SCAN": [0.34, 0.34]}, "top_over_the_lowest_form_eV": {"r²SCAN": 1.29}}, {"hop": 2, "between_forms": ["B", "A"], "atoms_that_move_A": [["Al", 1.84], ["Ta", 1.41], ["Ta", 0.99]], "Al_at_the_top": {"neighbours_A": {"N": [1.76, 1.76]}, "next_atom_beyond_those_A": 2.27, "Voronoi_volume_A3": 9.8, "Bader_charge_e": 1.82}, "top_over_its_two_ends_eV": {"r²SCAN": [1.78, 2.73]}, "top_over_the_lowest_form_eV": {"r²SCAN": 2.73}}], "lowest_route_in_any_direction": {"hops_in_a_repeat": 3, "repeat_A": 2.94, "highest_hop": 2, "migration_barrier_eV": {"r²SCAN": 2.73, "PBEsol": 2.67, "RPBE": 2.27}}}], "at_the_boundary": [{"defect": "Al as an interstitial", "searched": {"PET-MAD": {"starts": 98, "forms": 18, "paths": 126}, "r²SCAN": {"forms": 5, "paths": 5, "further_tops_looked_at": 9}}, "forms": [{"form": "A", "Al": {"height_A": 0.6, "neighbours_A": {"N": [1.86, 1.86, 1.96]}, "next_atom_beyond_those_A": 2.42, "Voronoi_volume_A3": 9.3}, "over_the_lowest_form_eV": {"r²SCAN": 0.0}}, {"form": "B", "Al": {"height_A": 0.91, "neighbours_A": {"N": [1.77, 1.78, 1.97]}, "next_atom_beyond_those_A": 2.39, "Voronoi_volume_A3": 9.3}, "over_the_lowest_form_eV": {"r²SCAN": 0.13}}, {"form": "C", "Al": {"height_A": 1.55, "neighbours_A": {"N": [1.85, 1.92, 1.92], "Ta": [2.23, 2.32]}, "next_atom_beyond_those_A": 2.78, "Voronoi_volume_A3": 10.8, "Bader_charge_e": 2.26}, "atoms_between_sites": ["Al", "Ta"], "host_atoms_well_off_their_sites": 1, "over_the_lowest_form_eV": {"r²SCAN": 0.43}}, {"form": "D", "Al": {"height_A": 1.52, "neighbours_A": {"N": [1.83, 1.97]}, "next_atom_beyond_those_A": 2.35, "Voronoi_volume_A3": 10.7, "Bader_charge_e": 2.23}, "atoms_between_sites": ["Al", "Ta"], "host_atoms_well_off_their_sites": 1, "over_the_lowest_form_eV": {"r²SCAN": 2.14}}], "main_hops": [{"hop": 1, "between_forms": ["B", "C"], "atoms_that_move_A": [["Al", 1.83], ["Ta", 1.2]], "Al_at_the_top": {"height_A": 1.24, "neighbours_A": {"N": [1.75, 1.82]}, "next_atom_beyond_those_A": 2.29, "Voronoi_volume_A3": 11.0, "Bader_charge_e": 1.84}, "top_over_its_two_ends_eV": {"r²SCAN": [0.94, 0.64]}, "top_over_the_lowest_form_eV": {"r²SCAN": 1.07}}, {"hop": 2, "between_forms": ["B", "A"], "atoms_that_move_A": [["Al", 2.19]], "Al_at_the_top": {"height_A": 0.17, "neighbours_A": {"N": [2.12, 2.12, 2.28, 2.28], "Ta": [2.31, 2.31, 2.37, 2.37]}, "next_atom_beyond_those_A": 2.9, "Voronoi_volume_A3": 10.0, "Bader_charge_e": 1.69}, "top_over_its_two_ends_eV": {"r²SCAN": [1.64, 1.77]}, "top_over_the_lowest_form_eV": {"r²SCAN": 1.77}}, {"hop": 3, "between_forms": ["B", "D"], "atoms_that_move_A": [["Al", 2.66], ["Ta", 1.61]], "Al_at_the_top": {"height_A": 0.8, "neighbours_A": {"N": [1.82, 1.9]}, "next_atom_beyond_those_A": 2.3, "Voronoi_volume_A3": 11.3, "Bader_charge_e": 2.03}, "top_over_its_two_ends_eV": {"r²SCAN": [2.39, 0.39]}, "top_over_the_lowest_form_eV": {"r²SCAN": 2.53}}, {"hop": 4, "between_forms": ["A", "D"], "atoms_that_move_A": [["Al", 2.04], ["Ta", 1.6]], "Al_at_the_top": {"height_A": 1.56, "neighbours_A": {"N": [1.8, 1.97]}, "next_atom_beyond_those_A": 2.24, "Voronoi_volume_A3": 10.6, "Bader_charge_e": 2.12}, "top_over_its_two_ends_eV": {"r²SCAN": [2.73, 0.59]}, "top_over_the_lowest_form_eV": {"r²SCAN": 2.73}}], "lowest_route_along_[1-210]": {"hops_in_a_repeat": 2, "repeat_A": {"[1-210]": 2.94, "[10-1-2]": 0.0}, "highest_hop": 1, "migration_barrier_eV": {"r²SCAN": 1.07, "PBEsol": 0.95, "RPBE": 0.83}}, "lowest_route_along_[10-1-2]": {"hops_in_a_repeat": 3, "repeat_A": {"[1-210]": 1.47, "[10-1-2]": 3.85}, "highest_hop": 4, "migration_barrier_eV": {"r²SCAN": 2.73, "PBEsol": 2.26, "RPBE": 2.33}}}], "result": {"in the perfect crystal": {"migration_barrier_eV": {"r²SCAN": 2.73, "PBEsol": 2.67, "RPBE": 2.27}}, "along [1-210]": {"migration_barrier_eV": {"r²SCAN": 1.07, "PBEsol": 0.95, "RPBE": 0.83}}, "along [10-1-2]": {"migration_barrier_eV": {"r²SCAN": 2.73, "PBEsol": 2.26, "RPBE": 2.33}}, "segregation_energy_eV_negative_if_bound": {"r²SCAN": -2.9, "PBEsol": -2.72, "RPBE": -2.76}, "easiest_top_over_the_lowest_state_in_the_perfect_crystal_eV": {"r²SCAN": -1.82, "PBEsol": -1.77, "RPBE": -1.93}, "easiest_direction_less_the_perfect_crystal_eV": {"r²SCAN": -1.66, "PBEsol": -1.72, "RPBE": -1.44}, "agreement": "The methods agree on the sign. In r²SCAN, PBEsol and RPBE the migration barrier is lower along the boundary. They span 0.28 eV, or 16% of the largest.", "with_the_segregation_energy_counted": {"about": "That difference plus the segregation energy is the change in the activation energy of the flux that this defect carries, while it's dilute and in equilibrium with the perfect crystal. A strongly bound one soon fills its sites, and then gains less. Another defect may carry more.", "easiest_direction_less_the_perfect_crystal_eV": {"r²SCAN": -4.55, "PBEsol": -4.44, "RPBE": -4.2}, "agreement": "The methods agree on the sign. In r²SCAN, PBEsol and RPBE that flux has a lower activation energy along the boundary. They span 0.35 eV, or 8% of the largest."}, "log10_rates": {"about": "The common logarithm of (kT/h) exp(−E/kT), per second, with that migration barrier as E. The prefactor is assumed, and entropies and correlation are left out, so it may be off by a few powers of ten. It's for a defect that is already there.", "at_100_C": {"easiest direction": {"r²SCAN": -1.6, "PBEsol": 0.1, "RPBE": 1.7, "spread": 3.3}, "perfect crystal": {"r²SCAN": -24.0, "PBEsol": -23.2, "RPBE": -17.8, "spread": 6.2}}, "at_400_C": {"easiest direction": {"r²SCAN": 5.1, "PBEsol": 6.0, "RPBE": 6.9, "spread": 1.8}, "perfect crystal": {"r²SCAN": -7.3, "PBEsol": -6.8, "RPBE": -3.8, "spread": 3.5}}}}, "structures": {"of": "Al as an interstitial, at the boundary, relaxed in r²SCAN", "cell_A": [[5.873, 7.6913, 0.0], [-5.873, 7.6913, 0.0], [0.0, 0.0, 31.0727]], "boundary_at_z_A": 15.54, "symbols": "Ta N Ta N Ta N Ta N Ta N Ta N Ta N Ta N Ta N Ta N Ta N Ta N Ta N Ta N Ta N Ta N Ta N Ta N Ta N Ta N Ta N Ta N Ta N Ta N Ta N Ta N Ta N Ta N Ta N Ta N Ta N Ta N Ta N Ta N Ta N Ta N Ta N Ta N Ta N Ta N Ta N Ta N Ta N Ta N Ta N Ta N Ta N Ta N Ta N Ta N Ta N Ta N Ta N Ta N Ta N Ta N Ta N Ta N Ta N Ta N Ta N Ta N Ta N Ta N Ta N Ta N Ta N Ta N Ta N Ta N Ta N Ta N Ta N Ta N Ta N Ta N Ta N Ta N Ta N Ta N Ta N Ta N Ta N Ta N Ta N Ta N Ta N Ta N Ta N Ta N Ta N Ta N Ta N Ta N Ta N Ta N Ta N Ta N Ta N Ta N Ta N Ta N Ta N Ta N Ta N Ta N Ta N Ta N Ta N Ta N Ta N Ta N Ta N Ta N Ta N Ta N Ta N Ta N Ta N Ta N Ta N Ta N Ta N Ta N Ta N Ta N Ta N Ta N Al", "lowest_form_A": [[2.2, 0.92, 1.12], [-0.73, 3.06, 1.44], [-0.73, 2.7, 30.06], [2.2, 0.39, 30.19], [0.73, 4.76, 1.12], [-2.2, 6.9, 1.44], [-2.2, 6.55, 30.06], [0.73, 4.24, 30.19], [-0.73, 8.61, 1.12], [-3.67, 10.75, 1.44], [-3.67, 10.39, 30.06], [-0.73, 8.08, 30.19], [3.67, 4.76, 1.12], [0.73, 6.9, 1.44], [0.73, 6.55, 30.06], [3.67, 4.24, 30.19], [2.2, 8.61, 1.12], [-0.73, 10.75, 1.44], [-0.73, 10.39, 30.06], [2.2, 8.08, 30.19], [0.73, 12.45, 1.12], [-2.2, 14.59, 1.44], [-2.2, 14.24, 30.06], [0.73, 11.93, 30.19], [5.14, 8.61, 1.12], [2.2, 10.75, 1.44], [2.2, 10.39, 30.06], [5.14, 8.08, 30.19], [3.67, 12.45, 1.12], [0.73, 14.59, 1.44], [0.73, 14.24, 30.06], [3.67, 11.93, 30.19], [0.73, 2.6, 3.01], [2.2, 0.96, 3.36], [0.73, 0.44, 4.93], [0.73, 2.65, 5.24], [-0.73, 2.13, 6.83], [0.74, 0.49, 7.15], [0.73, 3.82, 8.73], [-0.73, 2.18, 9.05], [0.74, 1.67, 10.64], [2.2, 0.03, 10.96], [-0.75, 3.34, 12.53], [0.74, 1.72, 12.89], [2.2, 1.17, 14.49], [-0.74, 3.49, 14.64], [-0.74, 2.89, 16.66], [2.2, 0.65, 17.08], [0.72, 1.18, 18.62], [-0.74, 2.85, 18.93], [0.73, 3.36, 20.53], [0.73, 1.16, 20.84], [2.2, 1.69, 22.42], [0.73, 3.34, 22.74], [0.73, 0.02, 24.32], [2.2, 1.66, 24.63], [0.73, 2.19, 26.22], [-0.73, 3.83, 26.54], [2.2, 0.5, 28.12], [0.73, 2.15, 28.46], [-0.73, 6.44, 3.01], [0.73, 4.8, 3.36], [-0.73, 4.29, 4.93], [-0.73, 6.5, 5.24], [-2.2, 5.98, 6.83], [-0.74, 4.34, 7.15], [-0.74, 7.67, 8.73], [-2.21, 6.03, 9.05], [-0.74, 5.51, 10.62], [0.73, 3.87, 10.95], [-2.22, 7.21, 12.55], [-0.79, 5.58, 12.82], [0.61, 5.06, 14.31], [-2.21, 7.33, 14.65], [-2.22, 6.72, 16.66], [0.73, 4.52, 17.16], [-0.74, 5.06, 18.6], [-2.2, 6.69, 18.94], [-0.73, 7.22, 20.52], [-0.73, 5.01, 20.83], [0.73, 5.54, 22.42], [-0.73, 7.18, 22.73], [-0.73, 3.86, 24.32], [0.74, 5.51, 24.64], [-0.73, 6.04, 26.22], [-2.2, 7.68, 26.54], [0.73, 4.35, 28.12], [-0.73, 6.0, 28.46], [-2.2, 10.29, 3.01], [-0.73, 8.65, 3.36], [-2.2, 8.14, 4.93], [-2.2, 10.34, 5.24], [-3.67, 9.83, 6.83], [-2.2, 8.18, 7.15], [-2.2, 11.51, 8.73], [-3.67, 9.88, 9.05], [-2.21, 9.36, 10.64], [-0.74, 7.72, 10.95], [-3.67, 11.06, 12.56], [-2.21, 9.41, 12.89], [-0.75, 8.87, 14.49], [-3.67, 11.29, 14.77], [-3.67, 10.36, 16.76], [-0.74, 8.46, 17.02], [-2.18, 8.87, 18.62], [-3.67, 10.51, 18.96], [-2.19, 11.05, 20.53], [-2.2, 8.85, 20.84], [-0.73, 9.39, 22.42], [-2.2, 11.03, 22.74], [-2.2, 7.71, 24.32], [-0.73, 9.35, 24.63], [-2.2, 9.88, 26.22], [-3.67, 11.52, 26.54], [-0.73, 8.2, 28.12], [-2.2, 9.85, 28.46], [2.2, 6.44, 3.01], [3.67, 4.8, 3.36], [2.2, 4.29, 4.93], [2.2, 6.5, 5.24], [0.73, 5.98, 6.83], [2.2, 4.34, 7.15], [2.2, 7.67, 8.73], [0.73, 6.03, 9.05], [2.2, 5.51, 10.63], [3.67, 3.87, 10.95], [0.73, 7.23, 12.52], [2.2, 5.58, 12.82], [3.79, 5.06, 14.3], [0.7, 7.35, 14.62], [0.64, 6.82, 16.65], [3.67, 4.52, 17.16], [2.2, 5.05, 18.7], [0.74, 6.71, 18.94], [2.2, 7.24, 20.52], [2.2, 5.01, 20.85], [3.67, 5.54, 22.42], [2.2, 7.19, 22.73], [2.2, 3.86, 24.32], [3.67, 5.51, 24.64], [2.2, 6.04, 26.22], [0.74, 7.68, 26.54], [3.67, 4.35, 28.12], [2.2, 6.0, 28.46], [0.73, 10.29, 3.01], [2.2, 8.65, 3.36], [0.73, 8.14, 4.93], [0.73, 10.34, 5.24], [-0.74, 9.83, 6.83], [0.73, 8.18, 7.15], [0.74, 11.52, 8.73], [-0.74, 9.87, 9.05], [0.73, 9.36, 10.63], [2.2, 7.72, 10.94], [-0.72, 11.04, 12.53], [0.74, 9.4, 12.88], [2.2, 8.86, 14.49], [-0.73, 11.18, 14.64], [-0.73, 10.58, 16.66], [2.2, 8.46, 16.98], [0.74, 8.92, 18.58], [-0.72, 10.54, 18.93], [0.74, 11.07, 20.51], [0.74, 8.86, 20.82], [2.2, 9.39, 22.42], [0.74, 11.03, 22.73], [0.74, 7.71, 24.32], [2.2, 9.35, 24.63], [0.74, 9.88, 26.22], [-0.73, 11.52, 26.54], [2.2, 8.2, 28.12], [0.73, 9.85, 28.46], [-0.73, 14.13, 3.01], [0.73, 12.49, 3.36], [-0.73, 11.98, 4.93], [-0.73, 14.19, 5.24], [-2.2, 13.67, 6.83], [-0.73, 12.03, 7.15], [-0.73, 15.36, 8.73], [-2.2, 13.72, 9.05], [-0.73, 13.2, 10.62], [0.74, 11.56, 10.95], [-2.2, 14.92, 12.52], [-0.68, 13.27, 12.82], [0.75, 12.7, 14.49], [-2.17, 15.04, 14.62], [-2.11, 14.51, 16.64], [0.73, 12.28, 17.02], [-0.73, 12.75, 18.6], [-2.2, 14.4, 18.94], [-0.74, 14.91, 20.52], [-0.73, 12.71, 20.83], [0.73, 13.23, 22.42], [-0.74, 14.88, 22.73], [-0.73, 11.56, 24.32], [0.74, 13.2, 24.63], [-0.73, 13.73, 26.22], [-2.2, 15.37, 26.54], [0.73, 12.04, 28.12], [-0.73, 13.69, 28.46], [3.67, 10.29, 3.01], [5.14, 8.65, 3.36], [3.67, 8.14, 4.93], [3.67, 10.34, 5.24], [2.2, 9.83, 6.83], [3.67, 8.18, 7.15], [3.67, 11.51, 8.73], [2.2, 9.87, 9.05], [3.67, 9.36, 10.63], [5.15, 7.72, 10.95], [2.2, 11.04, 12.55], [3.67, 9.4, 12.88], [5.16, 8.87, 14.49], [2.2, 11.14, 14.64], [2.2, 10.6, 16.65], [5.14, 8.46, 17.02], [3.67, 8.92, 18.58], [2.2, 10.55, 18.92], [3.67, 11.07, 20.51], [3.67, 8.86, 20.82], [5.14, 9.39, 22.42], [3.67, 11.03, 22.73], [3.67, 7.71, 24.32], [5.14, 9.35, 24.63], [3.67, 9.88, 26.22], [2.2, 11.52, 26.54], [5.14, 8.2, 28.12], [3.67, 9.85, 28.46], [2.2, 14.13, 3.01], [3.67, 12.49, 3.36], [2.2, 11.98, 4.93], [2.2, 14.19, 5.24], [0.74, 13.67, 6.83], [2.2, 12.03, 7.15], [2.2, 15.36, 8.73], [0.74, 13.72, 9.05], [2.2, 13.2, 10.63], [3.66, 11.56, 10.95], [0.75, 14.9, 12.55], [2.2, 13.25, 12.88], [3.65, 12.7, 14.49], [0.75, 15.02, 14.65], [0.75, 14.41, 16.66], [3.68, 12.28, 17.02], [2.2, 12.75, 18.59], [0.73, 14.38, 18.94], [2.2, 14.9, 20.52], [2.2, 12.7, 20.82], [3.67, 13.23, 22.42], [2.2, 14.87, 22.73], [2.2, 11.56, 24.32], [3.67, 13.2, 24.63], [2.2, 13.73, 26.22], [0.73, 15.37, 26.54], [3.67, 12.04, 28.12], [2.2, 13.69, 28.46], [2.2, 5.0, 16.14]], "top_of_the_easiest_route_A": [[2.2, 0.92, 1.12], [-0.73, 3.06, 1.44], [-0.73, 2.7, 30.06], [2.2, 0.39, 30.19], [0.73, 4.76, 1.12], [-2.2, 6.9, 1.44], [-2.2, 6.55, 30.06], [0.73, 4.24, 30.19], [-0.73, 8.61, 1.12], [-3.67, 10.75, 1.44], [-3.67, 10.39, 30.06], [-0.73, 8.08, 30.19], [3.67, 4.76, 1.12], [0.73, 6.9, 1.44], [0.73, 6.55, 30.06], [3.67, 4.24, 30.19], [2.2, 8.61, 1.12], [-0.73, 10.75, 1.44], [-0.73, 10.39, 30.06], [2.2, 8.08, 30.19], [0.73, 12.45, 1.12], [-2.2, 14.59, 1.44], [-2.2, 14.24, 30.06], [0.73, 11.93, 30.19], [5.14, 8.61, 1.12], [2.2, 10.75, 1.44], [2.2, 10.39, 30.06], [5.14, 8.08, 30.19], [3.67, 12.45, 1.12], [0.73, 14.59, 1.44], [0.73, 14.24, 30.06], [3.67, 11.93, 30.19], [0.74, 2.6, 3.01], [2.2, 0.96, 3.36], [0.74, 0.45, 4.93], [0.74, 2.65, 5.24], [-0.73, 2.14, 6.83], [0.74, 0.5, 7.15], [0.74, 3.84, 8.72], [-0.72, 2.19, 9.04], [0.75, 1.68, 10.62], [2.21, 0.03, 10.96], [-0.77, 3.46, 12.43], [0.83, 1.79, 12.74], [2.3, 1.08, 14.5], [-0.75, 3.69, 14.64], [-0.79, 2.82, 16.69], [2.22, 0.72, 17.04], [0.73, 1.2, 18.62], [-0.75, 2.83, 18.94], [0.72, 3.36, 20.52], [0.73, 1.16, 20.84], [2.2, 1.69, 22.42], [0.73, 3.33, 22.74], [0.73, 0.01, 24.32], [2.2, 1.66, 24.64], [0.73, 2.19, 26.22], [-0.74, 3.82, 26.54], [2.2, 0.5, 28.12], [0.73, 2.15, 28.46], [-0.73, 6.44, 3.01], [0.74, 4.8, 3.36], [-0.73, 4.29, 4.93], [-0.73, 6.5, 5.24], [-2.2, 5.99, 6.82], [-0.73, 4.35, 7.14], [-0.73, 7.68, 8.72], [-2.2, 6.04, 9.04], [-0.72, 5.54, 10.61], [0.76, 3.9, 10.92], [-2.18, 7.21, 12.54], [-0.72, 5.61, 12.86], [0.75, 5.08, 14.48], [-2.13, 7.3, 14.65], [-2.14, 6.73, 16.68], [0.71, 4.56, 17.02], [-0.74, 5.04, 18.59], [-2.2, 6.69, 18.94], [-0.74, 7.21, 20.51], [-0.74, 5.0, 20.83], [0.72, 5.53, 22.42], [-0.74, 7.18, 22.74], [-0.74, 3.86, 24.32], [0.73, 5.5, 24.64], [-0.74, 6.03, 26.22], [-2.21, 7.67, 26.54], [0.73, 4.35, 28.12], [-0.74, 6.0, 28.46], [-2.2, 10.29, 3.01], [-0.73, 8.65, 3.36], [-2.2, 8.14, 4.93], [-2.2, 10.35, 5.24], [-3.66, 9.83, 6.82], [-2.2, 8.19, 7.14], [-2.19, 11.52, 8.73], [-3.66, 9.88, 9.04], [-2.19, 9.36, 10.64], [-0.72, 7.73, 10.95], [-3.65, 11.06, 12.52], [-2.18, 9.39, 12.89], [-0.69, 8.86, 14.51], [-3.71, 11.12, 14.64], [-3.69, 10.57, 16.66], [-0.74, 8.46, 17.02], [-2.21, 8.9, 18.59], [-3.68, 10.53, 18.93], [-2.21, 11.05, 20.52], [-2.21, 8.85, 20.83], [-0.74, 9.38, 22.42], [-2.21, 11.02, 22.73], [-2.21, 7.7, 24.32], [-0.74, 9.35, 24.64], [-2.21, 9.88, 26.22], [-3.67, 11.52, 26.54], [-0.74, 8.19, 28.12], [-2.2, 9.84, 28.46], [2.2, 6.44, 3.01], [3.67, 4.8, 3.36], [2.21, 4.29, 4.93], [2.21, 6.5, 5.24], [0.74, 5.99, 6.82], [2.21, 4.35, 7.14], [2.21, 7.68, 8.73], [0.74, 6.04, 9.04], [2.22, 5.53, 10.63], [3.69, 3.88, 10.96], [0.75, 7.22, 12.54], [2.2, 5.55, 12.86], [3.64, 4.97, 14.5], [0.76, 7.34, 14.65], [0.68, 6.73, 16.68], [3.64, 4.55, 17.02], [2.16, 5.03, 18.61], [0.72, 6.69, 18.94], [2.18, 7.2, 20.53], [2.19, 5.0, 20.83], [3.66, 5.53, 22.42], [2.19, 7.18, 22.74], [2.2, 3.86, 24.32], [3.66, 5.5, 24.64], [2.2, 6.03, 26.22], [0.73, 7.67, 26.54], [3.67, 4.35, 28.12], [2.2, 6.0, 28.46], [0.74, 10.29, 3.01], [2.2, 8.65, 3.36], [0.74, 8.14, 4.93], [0.74, 10.35, 5.24], [-0.73, 9.83, 6.83], [0.74, 8.19, 7.14], [0.74, 11.52, 8.73], [-0.73, 9.88, 9.05], [0.74, 9.36, 10.63], [2.21, 7.73, 10.95], [-0.72, 11.05, 12.56], [0.75, 9.41, 12.89], [2.27, 8.84, 14.46], [-0.73, 11.15, 14.66], [-0.75, 10.58, 16.67], [2.17, 8.41, 17.07], [0.72, 8.9, 18.59], [-0.75, 10.54, 18.94], [0.73, 11.05, 20.52], [0.72, 8.85, 20.83], [2.19, 9.38, 22.42], [0.73, 11.02, 22.73], [0.73, 7.7, 24.32], [2.2, 9.35, 24.64], [0.73, 9.88, 26.22], [-0.74, 11.52, 26.54], [2.2, 8.19, 28.12], [0.73, 9.84, 28.46], [-0.73, 14.14, 3.01], [0.74, 12.5, 3.36], [-0.73, 11.99, 4.93], [-0.73, 14.19, 5.24], [-2.2, 13.68, 6.83], [-0.73, 12.04, 7.15], [-0.73, 15.36, 8.73], [-2.19, 13.73, 9.05], [-0.72, 13.21, 10.65], [0.74, 11.57, 10.96], [-2.18, 14.9, 12.56], [-0.72, 13.23, 12.89], [0.77, 12.66, 14.52], [-2.46, 14.79, 14.65], [-2.33, 14.36, 16.82], [0.74, 12.24, 17.03], [-0.74, 12.72, 18.61], [-2.23, 14.37, 18.98], [-0.74, 14.9, 20.53], [-0.74, 12.69, 20.83], [0.73, 13.22, 22.42], [-0.74, 14.87, 22.74], [-0.74, 11.55, 24.32], [0.73, 13.19, 24.64], [-0.74, 13.72, 26.22], [-2.21, 15.36, 26.54], [0.73, 12.04, 28.12], [-0.74, 13.69, 28.46], [3.67, 10.29, 3.01], [5.14, 8.65, 3.36], [3.67, 8.14, 4.93], [3.67, 10.35, 5.24], [2.21, 9.83, 6.82], [3.68, 8.19, 7.15], [3.68, 11.52, 8.72], [2.21, 9.88, 9.04], [3.67, 9.37, 10.63], [5.16, 7.72, 10.97], [2.21, 11.05, 12.54], [3.64, 9.48, 12.77], [5.14, 7.81, 15.19], [2.24, 11.15, 14.66], [2.18, 10.56, 16.66], [5.12, 8.4, 17.18], [3.65, 8.89, 18.63], [2.19, 10.53, 18.94], [3.66, 11.05, 20.52], [3.66, 8.85, 20.84], [5.13, 9.38, 22.42], [3.66, 11.02, 22.74], [3.66, 7.7, 24.32], [5.13, 9.35, 24.64], [3.67, 9.88, 26.22], [2.2, 11.52, 26.54], [5.14, 8.19, 28.12], [3.67, 9.84, 28.46], [2.2, 14.14, 3.01], [3.67, 12.5, 3.36], [2.21, 11.99, 4.93], [2.2, 14.19, 5.24], [0.74, 13.68, 6.83], [2.21, 12.04, 7.15], [2.21, 15.37, 8.73], [0.74, 13.73, 9.05], [2.2, 13.22, 10.64], [3.65, 11.58, 10.92], [0.75, 14.88, 12.57], [2.23, 13.24, 12.86], [3.67, 12.74, 14.49], [1.03, 14.77, 14.67], [0.86, 14.35, 16.83], [3.68, 12.25, 17.03], [2.22, 12.72, 18.61], [0.74, 14.37, 18.98], [2.21, 14.9, 20.52], [2.2, 12.69, 20.83], [3.67, 13.22, 22.42], [2.2, 14.87, 22.74], [2.2, 11.55, 24.32], [3.67, 13.19, 24.64], [2.2, 13.72, 26.22], [0.73, 15.36, 26.54], [3.67, 12.04, 28.12], [2.2, 13.69, 28.46], [-0.05, 2.12, 14.3]]}, "run_times": ["search for forms and paths on the learned potential PET-MAD, 2 runs (257 atoms): 174 to 1,806 s each on 16 vCPUs (AMD EPYC, Intel Xeon).", "force constants on the learned potential PET-MAD, from which DFT's optimiser starts, 8 runs (257 atoms): 71 to 252 s each on 8 vCPUs (AMD EPYC, Intel Xeon).", "r²SCAN relaxations of forms, paths and saddles in the DFT code, 8 runs (257 atoms): 79 to 536 s each on one H100.", "search for forms and paths on the learned potential PET-MAD, 16 runs (129 to 257 atoms): 2 to 3,654 s each on 8 vCPUs (AMD EPYC, Intel Xeon).", "r²SCAN single point, with a search for lower electronic states, in the DFT code, 15 runs (129 to 433 atoms): 38 to 129 s each on one H100.", "PBEsol stresses of the perfect crystal, for its lattice, in the DFT code (2 atoms): 7 s on 16 vCPUs (AMD EPYC).", "PBEsol single point, with a search for lower electronic states, in the DFT code, 5 runs (129 to 257 atoms): 25 to 59 s each on one H100.", "RPBE stresses of the perfect crystal, for its lattice, in the DFT code (2 atoms): 10 s on 16 vCPUs (AMD EPYC).", "RPBE single point, with a search for lower electronic states, in the DFT code, 5 runs (129 to 257 atoms): 28 to 59 s each on one H100.", "r²SCAN single point, with a search for lower electronic states, in the DFT code (256 atoms): 68 s on one H200.", "PBEsol single point, with a search for lower electronic states, in the DFT code (256 atoms): 47 s on one H200.", "RPBE single point, with a search for lower electronic states, in the DFT code (256 atoms): 43 s on one H200.", "r²SCAN relaxations of forms, paths and saddles in the DFT code, 8 runs (129 atoms): 327 to 4,635 s each on 8 vCPUs (AMD EPYC 9755).", "r²SCAN single point, with a search for lower electronic states, in the DFT code (128 atoms): 491 s on 16 vCPUs (AMD EPYC).", "PBEsol single point, with a search for lower electronic states, in the DFT code (128 atoms): 308 s on 16 vCPUs (AMD EPYC).", "RPBE single point, with a search for lower electronic states, in the DFT code (128 atoms): 261 s on 16 vCPUs (AMD EPYC).", "r²SCAN relaxation (129 atoms): 221 s on 8 vCPUs (AMD EPYC).", "r²SCAN relaxation (433 atoms): 32 s on one H100."]}